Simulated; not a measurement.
{"formula": "C10H11N3O3", "space_group": "Cc", "property": "effective masses", "method": {"name": "r²SCAN+rVV10 without spin–orbit coupling or phonons, as the bare bands' conductivity masses, averaged over each edge's carriers at 300 K", "program": "The DFT code and BoltzTraP2 26.3.1", "known_error": "We have no test on crystals of molecules, whose masses depend strongly on the functional, and whose real carriers often hop as small polarons."}, "notes": ["A carrier's mass is the harmonic mean over directions.", "The distance to the next band is the least at one k-point, among the states within 0.1 eV of the edge.", "Values are capped at 50 mₑ. A heavier mass is only rough, and the interpolation's noise can make it far too light.", "Coordinates of k are in the reciprocal axes of the conventional cell.", "The remaining notes are on the crystal's structure and ground state.", "In a crystal of molecules, the gap in r²SCAN+rVV10 was typically 35 to 45% narrower than by G₀W₀ in our tests."], "values": {"electron_mass_mₑ": 2.5, "electron_masses_by_direction_mₑ": {"along b": 0.97, "along a": 6.4, "normal to the ab plane": "over 50"}, "electron_density_of_states_mass_mₑ": 5.7, "effective_density_of_conduction_states_at_300_K_per_cm3": 3.5e+20, "conduction_bottom_at": "zone-boundary point k = (0.5, 0.5, 0)", "distance_to_the_next_conduction_band_eV": 0.0, "hole_mass_mₑ": 2.5, "hole_masses_by_direction_mₑ": {"along b": 1.0, "along a": 5.0, "normal to the ab plane": "over 50"}, "hole_density_of_states_mass_mₑ": 6.3, "effective_density_of_valence_states_at_300_K_per_cm3": 4e+20, "valence_top_at": "zone-boundary point k = (0.5, 0.5, 0)", "distance_to_the_next_valence_band_eV": 0.0}, "structure": {"cell": {"a": 10.909, "b": 8.168, "c": 10.942, "beta": 101.86}, "sites": [["C", "4a", 0, 0.0213, 0], ["C", "4a", 0.0226, 0.1665, 0.338], ["C", "4a", 0.0689, 0.082, 0.5891], ["C", "4a", 0.0904, 0.275, 0.4257], ["C", "4a", 0.1128, 0.2309, 0.5536], ["C", "4a", 0.1347, 0.4276, 0.3848], ["C", "4a", 0.2732, 0.2178, 0.0302], ["C", "4a", 0.3263, 0.0615, 0.9971], ["C", "4a", 0.4066, 0.0337, 0.5988], ["C", "4a", 0.4763, 0.4796, 0.8737], ["H", "4a", 0.0068, 0.2005, 0.2402], ["H", "4a", 0.0908, 0.0501, 0.6872], ["H", "4a", 0.1258, 0.45, 0.2851], ["H", "4a", 0.1964, 0.4326, 0.6007], ["H", "4a", 0.2229, 0.2923, 0.8444], ["H", "4a", 0.3165, 0.1571, 0.2737], ["H", "4a", 0.3526, 0.13, 0.6331], ["H", "4a", 0.4224, 0.4392, 0.3045], ["H", "4a", 0.445, 0.0461, 0.1767], ["H", "4a", 0.4828, 0.0911, 0.5637], ["H", "4a", 0.464, 0.364, 0.5279], ["O", "4a", 0.1783, 0.329, 0.6434], ["O", "4a", 0.2746, 0.2553, 0.1401], ["O", "4a", 0.3489, 0.1304, 0.363], ["N", "4a", 0.1824, 0.4663, 0.9683], ["N", "4a", 0.2236, 0.3206, 0.9355], ["N", "4a", 0.2975, 0.0177, 0.8819]], "relaxed_in": "r²SCAN+rVV10", "starting_structure": "a measured one from the Crystallography Open Database"}, "ground_state": {"method": "r²SCAN+rVV10", "program": "dft", "energy_above_hull_meV_per_atom": 288, "magnetic_order": "none"}, "notes_on_the_results": {"notes": ["Electrons, whose edge lies at the zone-boundary point k = (0.5, 0.5, 0): 0.97 mₑ along b, 6.43 along a and 65 normal to the ab plane, with a harmonic mean of 2.50. Their density-of-states mass, with all bands and valleys, is 5.74 mₑ. At the edge's own wavevector, the next band lies 0.17 eV higher. Among the states within 0.1 eV of the edge, that vertical distance falls to zero.", "Holes, whose edge lies at the zone-boundary point k = (0.5, 0.5, 0): 1.02 mₑ along b, 4.96 along a and 470 normal to the ab plane, with a harmonic mean of 2.53. Their density-of-states mass, with all bands and valleys, is 6.33 mₑ. At the edge's own wavevector, the next band lies 0.22 eV lower. Among the states within 0.1 eV of the edge, that vertical distance falls to zero."]}, "run_times": {"this_property": ["r²SCAN+rVV10 single point with band energies, 5 runs (54 atoms, 24 k-points): from 16 s (bands at 34 k-points) to 1.9 min (bands at 320 k-points) on 16 vCPUs (AMD EPYC), summing to 6.7 min.", "BoltzTraP2, band interpolation and Boltzmann transport (54 atoms, 4 bands, 491 irreducible k-points): 3 s on 4 vCPUs (Intel Xeon).", "Together these used 1.8 vCPU-hours."]}}